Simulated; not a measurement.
{"formula": "Ti5Si", "space_group": "P-62m", "property": "orbital make-up of the electronic states", "method": {"name": "r²SCAN, with Löwdin's projections of the states", "program": "our DFT code", "known_error": "In our tests on 61 crystals, our DFT code and VASP agreed within 0.05 eV on a centre and 1 point on a share nine times in ten, but another choice of orbitals often changes a share by 10 to 60% of itself, and typically moves a centre by 0.1 eV, or by 0.3 for an early metal's d and 0.7 for a metal's p."}, "notes": ["Our DFT code projects the states on free atoms' orbitals, made orthogonal by Löwdin's method, and our own script averages over energy, so counts and shares are approximate.", "A shell's centre is the mean energy of the middle 80% of its filled states, over all its element's atoms, and its marks are the means around their 10% and 90% points. Its count includes its share of the bonds, so a formally empty shell has one too.", "Energies are from the Fermi level, and states are counted down to −17 eV. A shell may have gaps between its marks, so its centre is a mean and needn't be a level. Weight in a distant band can pull a mark far out, and the centre too.", "Densities of states are of both spins, and are converged to about 5%, except beside narrow peaks and in dips. Those at the Fermi level are averaged over about 0.1 eV, so beside a steep edge they take in its tail.", "The rest of the states lies in shells that aren't named, such as most elements' outer s, or in no orbital, as between the atoms. Most metals' empty p shells aren't projected on, so their neighbours' counts and shares take in part of that weight."], "structure": {"cell": {"a": 4.983, "c": 4.507}, "sites": [["Ti", "2c", "1/3", "2/3", 0], ["Ti", "3g", 0.309, 0, 0.5], ["Si", "1a", 0, 0, 0]], "relaxed_in": "r²SCAN", "starting_structure": "a calculated one from the Alexandria database"}, "values": {"filled_shells": {"Ti 3d": {"electrons_per_atom": 3.0, "centre_eV": -1.48, "lower_mark_eV": -3.4, "upper_mark_eV": -0.3}, "Si 3p": {"electrons_per_atom": 3.2, "centre_eV": -3.46, "lower_mark_eV": -4.8, "upper_mark_eV": -1.4}}, "states_at_the_fermi_level_per_eV_per_atom": 1.04, "mean_states_per_eV_per_atom_in_ranges_from_the_fermi_level": {"−1.5 to 0 eV": 1.09, "−0.3 to 0 eV": 0.92, "0 to 0.3 eV": 1.08, "0 to 1.5 eV": 1.42}, "shares_at_the_fermi_level_percent": {"Ti 3d": 88, "Si 3p": 4, "the rest": 9}, "states_at_the_fermi_level_per_eV_per_atom_of_its_element": {"Ti 3d": 1.09, "Si 3p": 0.24}}, "ground_state": {"method": "r²SCAN", "program": "our DFT code", "energy_above_hull_meV_per_atom": 103, "magnetic_order": "none"}, "notes_on_the_results": {"notes": ["Within 1.5 eV of the Fermi level the density of states, per eV and atom and averaged over about 0.1 eV, is highest (2.00) at +0.80 eV. Within 1.5 eV of the Fermi level it is lowest (0.44) at −0.40 eV.", "The remaining notes are on the crystal's structure and ground state.", "Another structure of this formula, one from the Materials Project in space group R32, lies 50 meV per atom below the crystal."]}, "run_times": {"this_property": ["Our DFT code, r²SCAN single point with density of states (6 atoms, 8×8×8 k-mesh, 15×15×15 k-mesh for the density of states): 32 s on 4 vCPUs (AMD EPYC)."]}}